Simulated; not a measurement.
{"formula": "ZrPd9Te2", "space_group": "P4/mmm", "property": "relaxed structure and formation energy", "method": {"name": "r²SCAN", "program": "dft", "known_error": "On alloys and other crystals with few anions or none in our tests, it missed measured formation enthalpies by 0.05 eV per atom and volumes by 1.5% on average. Its competing phases and elements may have used any of our builds. Put on one zero, their energies agreed within 0.13 meV per atom in nine of ten, but about one magnetic run in fifty ended in another state."}, "notes": ["A learned potential took the relaxation's first steps, and DFT finished it. No distortion of lower symmetry was looked for, except any that an order of spins or orbitals brings, so the crystal may be unstable against one.", "The values with spin–orbit coupling rest on a further run, with no atom moved. All the others leave it out.", "The hull is built from a list of measured and predicted phases of these elements, in the same method. Most of those were relaxed by a learned potential and then loosely by DFT, which in a few left the potential's cell as it was.", "In our tests the cohesive energies of 22 transition metals missed by 0.4 eV per atom on average, and a compound carries its elements' errors in proportion.", "The states at the Fermi level are averaged over about 0.1 eV.", "A label such as Pd1 counts that element's sites, in the structure's order.", "Our list of phases has no other structure of this formula, so none was compared."], "values": {"formation_energy_eV_per_atom": -0.403, "energy_above_hull_meV_per_atom": 79, "cohesive_energy_eV_per_atom": 4.33, "band_gap_eV": 0.0, "states_at_fermi_level_per_eV_per_atom": 0.56, "unenhanced_sommerfeld_coefficient_mJ_per_K2_per_mol_of_atoms": 1.32, "density_g_per_cm3": 10.84, "volume_Å3_per_atom": 16.64, "magnetic_order": "none", "formation_energy_with_spin_orbit_eV_per_atom": -0.395, "band_gap_with_spin_orbit_eV": 0.0, "states_at_fermi_level_with_spin_orbit_per_eV_per_atom": 0.59, "dimensions_of_bonding": 3, "is_polar": false, "nearest_neighbours_Å": {"Pd–Pd": 2.79, "Zr–Pd": 2.79, "Pd–Te": 2.82}, "neighbours": {"Zr": "12 Pd (8 at 2.79 and 4 at 2.83 Å) [cuboctahedron]", "Pd1": "8 Pd at 2.79 Å and 4 Zr at 2.83 Å [cuboctahedron]", "Pd2": "4 Te at 2.82 Å and 8 Pd (4 at 2.83 and 4 at 2.99 Å)", "Pd3": "4 Te at 2.84 Å and 8 Pd (4 at 2.87 and 4 at 2.99 Å)", "Pd4": "2 Zr at 2.79 Å, 8 Pd (2 at 2.79, 4 at 2.83 and 2 at 2.87 Å) and 2 Te at 3.04 Å", "Te": "12 Pd (4 at 2.82, 4 at 2.84 and 4 at 3.04 Å) [TePd₁₂ cuboctahedron]"}, "lowest_mixture_of_other_formulas": [{"formula": "Pd3Te2", "space_group": "R32", "share_of_atoms": 0.417, "formation_energy_eV_per_atom": -0.398, "structure_is_from": "OQMD"}, {"formula": "ZrPd5", "space_group": "Cmmm", "share_of_atoms": 0.333, "formation_energy_eV_per_atom": -0.617, "structure_is_by_analogy": true}, {"formula": "ZrPd8", "space_group": "I4/mmm", "share_of_atoms": 0.25, "formation_energy_eV_per_atom": -0.439, "structure_is_by_analogy": true}], "energy_above_that_mixture_meV_per_atom": 79}, "structure": {"cell": {"a": 4.007, "c": 12.439}, "sites": [["Zr", "1a", 0, 0, 0], ["Pd", "1c", 0.5, 0.5, 0], ["Pd", "2e", 0, 0.5, 0.5], ["Pd", "2h", 0.5, 0.5, 0.3219], ["Pd", "4i", 0, 0.5, 0.1564], ["Te", "2g", 0, 0, 0.3405]], "relaxed_in": "r²SCAN", "before_relaxation": {"source": "a calculated one from the Alexandria database", "space_group": "P4/mmm", "cell": {"a": 4.045, "c": 12.484}, "sites": [["Zr", "1a", 0, 0, 0], ["Pd", "1c", 0.5, 0.5, 0], ["Pd", "2e", 0, 0.5, 0.5], ["Pd", "2h", 0.5, 0.5, 0.3233], ["Pd", "4i", 0, 0.5, 0.1578], ["Te", "2g", 0, 0, 0.3403]]}}, "notes_on_the_results": {"notes": ["Through their 4 Te, Pd2 and Pd3 each share edges with 12 Pd, and corners with 20 Pd (Pd–Te–Pd 114 to 176°). Through its 2 Te, Pd4 shares edges with 3 Pd, and corners with 16 Pd (Pd–Te–Pd 55 to 176°). That count leaves out Zr.", "The formation energy is relative to ω-Zr (lower in r²SCAN than its usual form), fcc Pd (ferromagnetic in r²SCAN, unlike the real metal; the moments lower that metal by about 10 meV per Pd atom) and trigonal Te.", "No lower state came from starting with parallel or opposed spins."]}, "run_times": {"relaxation_and_ground_state": ["The learned potential PET-MAD, first guess at the structure, which DFT may not use (12 atoms): 13 s on 4 vCPUs (AMD EPYC).", "r²SCAN single point, 10 runs (12 atoms): from 15 s (256 k-points, light settings) to 39 s (432 k-points) on 4 vCPUs (Intel Xeon), summing to 4.0 min.", "r²SCAN single point, 5 runs (spin-polarised, light settings): from 16 s (12 atoms, 243 k-points) to 85 s (24 atoms, 128 k-points) on 16 vCPUs (Intel Xeon), summing to 3.3 min.", "r²SCAN relaxation (12 atoms, 243 k-points, 6 steps): 14 s on 16 vCPUs (Intel Xeon).", "r²SCAN single point with band energies (12 atoms, 256 k-points, bands at 130 k-points): 17 s on 16 vCPUs (Intel Xeon).", "r²SCAN single point with density of states (12 atoms, 147 k-points, 1,176-point k-mesh for the density of states): 16 s on 16 vCPUs (Intel Xeon).", "r²SCAN+SOC single point with density of states (12 atoms, 147 k-points, 1,176-point k-mesh for the density of states): 59 s on 16 vCPUs (Intel Xeon).", "Together these used 97 vCPU-minutes."]}}